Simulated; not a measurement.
{"material": "amorphous SiO₂/largely crystalline HfO₂ with an oxide layer of 75% Gd and 25% B", "family": "dipole layers between amorphous silica and largely crystalline hafnia", "design": {"dopant": "B", "codopant": "Gd", "share": 75}, "added_cations_1e14_per_cm2": {"B": 1.81, "Gd": 5.44}, "method": "Learned potentials made this structure. NEP89 quenched the two films, and PET-MAD relaxed them, and then, with every mass set to 25 u, melted the middle of the stack at 5000 K, held it at 3200 K for 4.5 ps, cooled it to 1400 K in 9 ps and then to 100 K, and relaxed it. r²SCAN in VASP at 420 eV (PAW, Γ point, dipole correction) then relaxed it for up to 12 steps, towards 0.12 eV/Å. Atoms tagged 0 stayed where the potentials put them, and those tagged 2 moved as one body. A threshold shift is the vacuum step of a blank, which is the same stack with a layer of HfO₂, less this stack's. The learned potential is poor for open 4f shells, so it melted Y in place of Gd, and only the DFT relaxation tells the two apart. There Gd is trivalent, with its 4f electrons held in the core, so their levels are left out of the gap. Our DFT code has no PAW file of Eu, Gd or Yb with 4f in the core, so VASP calculated these cells. The undoped ones are our DFT code's.", "check_against_measurements": "This method missed its check: for six elements, differences between mean shifts were 0.32 V off, where 0.25 was allowed and predicting no change gives 0.44. That supports a large change's direction, and not its size. The other quantities are unchecked. No measured shift was compared for B. Measured with Gd alone, in other stacks: about −0.35 V from a cap of unknown dose, though +0.11 V without the gate's silicon overlayer (Caraveo-Frescas et al., Applied Physics Letters, 2012).", "limits": "There is no silicon channel, gate metal or fixed charge, and the layer was put at the interface by hand. The potentials have no explicit long-range electrostatics. PET-MAD's energies favour large dipoles more than r²SCAN's do, so it probably exaggerates differences between layers. The slab's free faces can set its gap. The melt's height is fixed by an assumed volume for each oxide, which the added thickness mostly repeats.", "note": "This is one small glass. Its step scatters from glass to glass by 0.6 to 1.2 V, depending on the layer, so only the mean of many is a prediction. A state's shares are of its weight inside VASP's PAW spheres, and another division would give other shares.", "zero_of_the_shifts": "The blank only adds HfO₂ to HfO₂, which should shift nothing, yet its vacuum step lies 0.26 ± 0.05 V from that of the stack with no layer, for an unknown cause. So the zero of these shifts is unsure by about that much, and those from the blank were mostly more negative than the measured ones.", "threshold_shift_of_all_cells_V": {"mean": -0.361, "standard_error": 0.087, "cells": 128, "mean_from_the_stack_with_no_layer": -0.096}, "r2SCAN": {"vacuum_step_hafnia_less_silica_eV": -1.679, "slab_gap_eV": 3.996, "highest_filled_state_shares": {"O": 0.92, "Si": 0.01, "Hf": 0.05, "Gd": 0.03, "B": 0.0}, "lowest_empty_state_shares": {"O": 0.18, "Si": 0.0, "Hf": 0.8, "Gd": 0.01, "B": 0.01}, "threshold_shift_V": 0.508, "largest_force_left_eV_per_angstrom": 0.071, "dopants": {"B": {"effective_coordination_number": 2.91, "oxygen_bond_angstrom": 1.374, "share_of_its_oxygens_on_Si": 0.0, "share_of_its_oxygens_on_Hf": 0.83}, "Gd": {"effective_coordination_number": 5.53, "oxygen_bond_angstrom": 2.301, "share_of_its_oxygens_on_Si": 0.37, "share_of_its_oxygens_on_Hf": 0.67}}, "Si_O_Si_bridges": 44, "oxygens_on_one_Si": 8, "O_O_bonds": 0}, "structure_from_the_learned_potentials": {"cell_angstrom": [10.5, 10.5, 29.0], "elements": "O O O O O Si Si O O O O O O O Si O O Si O O O Si Si Si Si O O Si O O O Si O Si O O O O O O O Si O O O Si O Si O O Si Si O O Si O Si O O Si Si O O O Si O Si O O Si O Si Hf Hf Hf Hf Hf O O O O Hf O O Hf O Hf Hf Hf O O O O Hf O Hf O O O O O O O O O O O O O O O Hf Hf O Hf O Hf O O O Hf O Hf O O O O Hf O Hf O Hf Hf Hf O O O O O O O O O Hf O O O Gd B O B O Gd O O O O O Gd O Gd Gd Gd O", "tags": "11101111001111100001111010001011000001101101100001000001001011000110000121212121212221212211122211122221221121121221221211112211111121221221221111111111111111111111", "positions_angstrom": [[3.237, 3.251, 12.225], [2.334, 7.862, 10.598], [2.356, 4.546, 9.971], [6.349, 4.383, 5.782], [6.938, 8.877, 9.438], [3.24, 7.288, 11.81], [2.254, 4.387, 11.587], [4.77, 7.513, 11.27], [3.03, 7.819, 6.134], [0.044, 4.913, 8.512], [10.403, 0.308, 9.9], [7.917, 4.381, 12.155], [7.808, 9.74, 11.927], [5.624, 5.114, 11.289], [2.97, 7.833, 14.794], [4.617, 9.996, 6.302], [5.6, 1.878, 5.788], [1.66, 4.864, 8.569], [2.139, 3.711, 7.536], [2.82, 5.787, 12.176], [7.372, 7.248, 11.476], [6.655, 3.855, 11.321], [2.478, 9.0, 9.446], [7.954, 4.515, 6.046], [5.996, 6.585, 10.799], [3.749, 8.804, 8.483], [10.024, 2.492, 7.468], [2.183, 3.877, 5.915], [6.699, 3.12, 9.853], [4.959, 3.397, 7.861], [0.808, 10.308, 12.333], [10.306, 2.996, 11.377], [3.728, 3.622, 5.486], [8.817, 10.15, 6.182], [9.662, 0.844, 5.45], [1.021, 2.878, 5.32], [1.15, 9.013, 8.481], [4.421, 0.765, 12.686], [6.295, 6.426, 9.223], [2.187, 6.271, 7.973], [0.647, 4.305, 11.929], [4.404, 2.151, 11.907], [5.723, 0.973, 8.261], [9.389, 8.505, 9.998], [3.593, 9.202, 15.517], [6.803, 7.678, 8.333], [1.872, 5.429, 5.507], [10.202, 9.527, 8.965], [5.679, 7.827, 7.164], [2.491, 10.425, 10.217], [5.149, 3.364, 6.234], [10.038, 2.383, 5.84], [9.385, 9.998, 7.683], [8.171, 4.303, 7.662], [5.798, 0.552, 6.679], [4.416, 2.075, 10.26], [9.48, 3.697, 8.41], [8.848, 3.365, 5.3], [9.492, 2.23, 12.565], [4.233, 8.568, 6.969], [7.937, 8.665, 10.736], [9.435, 3.216, 9.983], [7.244, 10.468, 6.299], [8.555, 5.945, 5.53], [9.135, 7.288, 6.249], [1.146, 2.116, 10.998], [5.448, 2.388, 9.059], [8.223, 7.359, 7.608], [0.26, 7.228, 6.426], [1.817, 6.752, 6.462], [8.934, 8.699, 5.447], [1.15, 0.507, 10.946], [1.019, 1.36, 23.264], [4.853, 4.955, 19.563], [3.613, 3.11, 22.179], [7.664, 6.893, 18.346], [8.862, 6.61, 22.156], [1.248, 10.327, 19.44], [2.497, 4.859, 21.883], [8.798, 5.071, 17.774], [7.742, 4.861, 21.871], [2.407, 3.218, 17.559], [4.984, 3.114, 23.652], [7.426, 10.104, 23.689], [6.278, 1.358, 23.275], [9.228, 10.13, 20.064], [3.614, 6.612, 22.176], [7.771, 2.926, 18.221], [8.86, 10.11, 22.155], [2.17, 3.108, 23.7], [8.945, 5.39, 15.306], [8.381, 3.308, 16.284], [0.985, 8.572, 17.72], [6.279, 4.86, 23.272], [10.228, 3.11, 23.631], [1.023, 4.858, 23.266], [9.418, 1.379, 17.8], [6.356, 8.558, 18.268], [1.076, 3.053, 19.453], [5.023, 1.366, 21.694], [5.024, 8.36, 21.692], [7.427, 6.61, 23.687], [2.169, 6.61, 23.693], [4.125, 10.05, 19.997], [7.743, 8.359, 21.868], [10.27, 1.363, 21.674], [6.097, 4.13, 18.032], [8.92, 3.191, 19.866], [10.271, 8.364, 21.676], [3.96, 6.633, 15.595], [0.938, 6.579, 19.388], [6.28, 8.358, 23.271], [4.977, 4.883, 16.15], [7.427, 3.111, 23.689], [1.022, 8.361, 23.263], [3.744, 6.596, 20.105], [3.612, 10.113, 22.175], [4.983, 10.113, 23.647], [3.801, 8.223, 17.896], [2.168, 10.111, 23.696], [5.343, 8.287, 16.349], [8.995, 6.678, 19.925], [4.831, 1.366, 19.524], [6.233, 6.452, 19.671], [10.229, 6.611, 23.63], [4.983, 6.612, 23.652], [8.916, 8.419, 17.802], [4.914, 8.183, 19.593], [5.902, 8.024, 14.345], [10.405, 8.478, 19.394], [4.053, 3.142, 20.071], [10.467, 4.855, 19.336], [8.86, 3.111, 22.156], [10.499, 1.281, 19.644], [2.495, 1.362, 21.881], [10.271, 4.858, 21.678], [9.885, 0.495, 15.672], [2.498, 8.364, 21.882], [5.021, 4.865, 21.693], [8.627, 8.672, 14.705], [10.227, 10.116, 23.629], [7.742, 1.36, 21.878], [6.423, 9.962, 16.045], [8.372, 9.699, 16.283], [0.946, 4.653, 17.5], [6.523, 6.566, 16.598], [3.541, 1.488, 18.028], [6.012, 10.11, 13.589], [8.779, 4.647, 16.383], [1.134, 1.582, 16.903], [10.329, 1.232, 16.728], [7.584, 0.966, 14.186], [7.803, 3.082, 13.955], [1.552, 7.422, 15.334], [3.169, 8.075, 13.213], [5.914, 2.783, 12.333], [3.592, 5.008, 18.001], [6.242, 4.645, 14.683], [2.474, 10.07, 17.494], [3.547, 3.531, 15.959], [7.455, 6.575, 14.188], [1.994, 6.653, 17.348], [9.443, 0.058, 13.291], [6.62, 1.452, 18.77]]}, "structure_after_r2SCAN": {"cell_angstrom": [10.5, 10.5, 29.0], "elements": "O O O O O Si Si O O O O O O O Si O O Si O O O Si Si Si Si O O Si O O O Si O Si O O O O O O O Si O O O Si O Si O O Si Si O O Si O Si O O Si Si O O O Si O Si O O Si O Si Hf Hf Hf Hf Hf O O O O Hf O O Hf O Hf Hf Hf O O O O Hf O Hf O O O O O O O O O O O O O O O Hf Hf O Hf O Hf O O O Hf O Hf O O O O Hf O Hf O Hf Hf Hf O O O O O O O O O Hf O O O Gd B O B O Gd O O O O O Gd O Gd Gd Gd O", "tags": "11101111001111100001111010001011000001101101100001000001001011000110000121212121212221212211122211122221221121121221221211112211111121221221221111111111111111111111", "positions_angstrom": [[3.246, 3.333, 12.236], [2.259, 7.813, 10.487], [2.343, 4.572, 9.982], [6.349, 4.383, 5.782], [6.898, 8.896, 9.413], [3.19, 7.302, 11.691], [2.234, 4.43, 11.596], [4.715, 7.464, 11.138], [3.03, 7.819, 6.134], [0.044, 4.913, 8.512], [10.432, 0.281, 9.937], [7.948, 4.388, 12.012], [7.787, 9.804, 11.864], [5.617, 5.082, 11.254], [2.823, 8.005, 14.526], [4.617, 9.996, 6.302], [5.6, 1.878, 5.788], [1.66, 4.864, 8.569], [2.139, 3.711, 7.536], [2.771, 5.84, 12.189], [7.315, 7.29, 11.454], [6.666, 3.832, 11.251], [2.474, 9.003, 9.416], [7.954, 4.515, 6.046], [5.971, 6.554, 10.754], [3.749, 8.804, 8.483], [10.024, 2.492, 7.468], [2.183, 3.877, 5.915], [6.71, 3.079, 9.806], [4.959, 3.397, 7.861], [0.936, 10.358, 12.344], [10.325, 2.993, 11.34], [3.728, 3.622, 5.486], [8.817, 10.15, 6.182], [9.662, 0.844, 5.45], [1.021, 2.878, 5.32], [1.15, 9.013, 8.481], [4.287, 0.836, 12.649], [6.337, 6.399, 9.2], [2.187, 6.271, 7.973], [0.633, 4.3, 11.937], [4.365, 2.213, 11.878], [5.723, 0.973, 8.261], [9.358, 8.516, 9.992], [3.422, 9.36, 15.262], [6.803, 7.678, 8.333], [1.872, 5.429, 5.507], [10.202, 9.527, 8.965], [5.679, 7.827, 7.164], [2.536, 10.421, 10.19], [5.149, 3.364, 6.234], [10.038, 2.383, 5.84], [9.385, 9.998, 7.683], [8.171, 4.303, 7.662], [5.798, 0.552, 6.679], [4.382, 2.137, 10.238], [9.48, 3.697, 8.41], [8.848, 3.365, 5.3], [9.503, 2.219, 12.515], [4.233, 8.568, 6.969], [7.9, 8.702, 10.701], [9.443, 3.194, 9.966], [7.244, 10.468, 6.299], [8.555, 5.945, 5.53], [9.135, 7.288, 6.249], [1.183, 2.138, 10.949], [5.432, 2.382, 9.04], [8.223, 7.359, 7.608], [0.26, 7.228, 6.426], [1.817, 6.752, 6.462], [8.934, 8.699, 5.447], [1.219, 0.526, 10.931], [0.94, 1.639, 22.923], [4.765, 5.228, 19.25], [3.534, 3.389, 21.838], [7.587, 7.2, 18.036], [8.782, 6.889, 21.814], [1.126, 10.577, 19.142], [2.418, 5.138, 21.542], [8.719, 5.375, 17.53], [7.663, 5.14, 21.53], [2.306, 3.468, 17.288], [4.905, 3.393, 23.311], [7.347, 10.384, 23.348], [6.199, 1.638, 22.934], [9.123, 10.421, 19.757], [3.535, 6.891, 21.835], [7.659, 3.155, 17.955], [8.78, 10.389, 21.814], [2.091, 3.387, 23.359], [8.917, 5.582, 15.067], [8.443, 3.531, 16.118], [0.886, 8.808, 17.438], [6.2, 5.139, 22.931], [10.149, 3.389, 23.29], [0.944, 5.137, 22.925], [9.223, 1.489, 17.481], [6.259, 8.832, 17.947], [0.957, 3.319, 19.196], [4.944, 1.645, 21.352], [4.945, 8.639, 21.351], [7.348, 6.889, 23.346], [2.09, 6.89, 23.351], [4.03, 10.323, 19.658], [7.664, 8.638, 21.527], [10.192, 1.642, 21.333], [6.008, 4.345, 17.748], [8.808, 3.433, 19.561], [10.192, 8.643, 21.335], [3.823, 6.816, 15.334], [0.795, 6.826, 19.098], [6.201, 8.637, 22.93], [4.863, 5.08, 15.88], [7.348, 3.39, 23.348], [0.943, 8.64, 22.922], [3.66, 6.861, 19.781], [3.533, 10.392, 21.834], [4.904, 10.392, 23.306], [3.706, 8.438, 17.616], [2.089, 10.39, 23.355], [5.194, 8.47, 16.073], [8.867, 6.977, 19.629], [4.727, 1.632, 19.2], [6.128, 6.723, 19.313], [10.15, 6.89, 23.289], [4.904, 6.891, 23.311], [8.793, 8.755, 17.551], [4.828, 8.449, 19.274], [5.746, 8.198, 14.101], [10.281, 8.757, 19.076], [3.965, 3.414, 19.753], [10.359, 5.109, 19.051], [8.781, 3.39, 21.815], [10.4, 1.536, 19.31], [2.416, 1.642, 21.54], [10.192, 5.138, 21.337], [9.989, 0.5, 15.492], [2.419, 8.643, 21.541], [4.942, 5.144, 21.352], [8.391, 8.877, 14.637], [10.148, 10.395, 23.288], [7.663, 1.639, 21.536], [6.131, 10.204, 15.783], [8.117, 10.12, 16.069], [0.827, 4.873, 17.222], [6.401, 6.78, 16.336], [3.437, 1.768, 17.732], [5.999, 10.288, 13.454], [8.779, 4.895, 16.181], [0.982, 1.87, 16.752], [10.243, 1.367, 16.495], [7.693, 1.058, 14.356], [7.857, 3.216, 13.892], [1.388, 7.577, 15.006], [3.094, 8.248, 12.972], [5.936, 2.746, 12.282], [3.502, 5.225, 17.706], [6.199, 4.773, 14.508], [2.376, 10.318, 17.157], [3.424, 3.754, 15.681], [7.392, 6.794, 13.99], [1.881, 6.874, 17.067], [9.52, 0.045, 13.227], [6.507, 1.671, 18.42]]}, "run_times": ["melt and quench of 2 cells with the learned potential PET-MAD, 64 runs (164 atoms): 2,567 to 9,556 s each on 4 vCPUs (AMD EPYC, Intel Xeon).", "r²SCAN relaxation in VASP, 128 runs (164 atoms): 756 to 5,720 s each on 16 vCPUs (AMD EPYC, Intel Xeon).", "HSE06 single point in VASP, 4 runs (164 atoms): 1,456 to 2,248 s each on 16 vCPUs (AMD EPYC, Intel Xeon)."]}